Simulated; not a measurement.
{"material": "ScAu on 6H-SiC(000-1)", "family": "contacts to silicon carbide", "design": {"semiconductor": "6H-SiC", "face": "(000-1)", "contact": "ScAu"}, "name": "ScAu on 6H-SiC(000-1)", "semiconductor": "6H-SiC", "semiconductor_face": "(000-1)", "contact": "ScAu", "contact_structure": "relaxed from COD 1510291", "contact_space_group": "Pm-3m", "spin": "none, so any magnetic order is left out", "terminating_element": null, "segregated_element": null, "method": "Periodic cells of alternating semiconductor and contact, each with two interfaces and its own orientation of the contact, which takes the strain. The learned potential PET-MAD chose each cell's endings and arrangement. Our DFT code then relaxed all but the semiconductor's middle in r²SCAN (PAW, 480 eV). A barrier joins r²SCAN's Fermi level to the bulk's HSE06 band edges through the electrostatic potential in that middle, with spin–orbit coupling in the valence edge. It is the named face's, and the interface energy is the mean of that face's and the opposite one's. The interface energy is against the bulk semiconductor and the strained contact, whose strain energy is the learned potential's, at the chemical potentials given, which are in the middle of any range that is left free, and against the pure element for any added atoms. That with no reservoir has each cell at the potentials that favour it least, of those that the two crystals allow. A relaxation has settled once its forces are under 0.12 eV/Å and the next step promises under 0.03 eV, or once they are under 0.35 eV/Å and two steps have gained under 0.03 eV.", "check_against_measurements": {"summary": "This method failed its comparison with measurements on such contacts. Against 8 published barriers of cleanly laid or reacted contacts on bare 6H-SiC, it was 0.39 eV off (root mean square), and 0.18 eV too high on average. Seven more, on oxygen-covered 3C-SiC, were 0.71 eV too low. Over all 15, the difference between two contacts was 0.51 eV off, which is worse than the 0.41 eV of predicting none, and had the right sign in only 12 of 23 pairs that differ by 0.2 eV or more. Most compounds, and interface energies, are unchecked. The calculated gaps are 0.11 to 0.14 eV under the measured ones in Hara's thesis (Kyoto University). So these values are this method's, and aren't known to be a real contact's.", "properties": {}}, "notes": ["on this polar face the barrier is rough, as the potential's slope in the semiconductor's middle is followed in a straight line to the face", "every interface is clean and at 0 K; the search lets the outer 3 to 4 Å of each crystal mix, which for a reactive metal can take up most or all of the contact, as that may be only 11 Å thick", "the search is short and can miss the lowest arrangement, and the barriers have no image lowering or band bending", "the k-mesh is shifted to leave out the zone's centre, so states at a band's very edge aren't sampled; a negative barrier means that the Fermi level lies in the band, and its size is rough", "VASP supplied the band edges' small steps from the k-mesh to the true extrema, and the spin–orbit shift", "the search could add or remove outer atoms, so the element that meets the contact needn't be the one that usually ends this face"], "electron_barrier_eV": 1.07, "hole_barrier_eV": 1.84, "hse06_band_gap_eV": 2.91, "interface_energy_J_per_m2": 1.47, "interface_energy_with_no_reservoir_J_per_m2": 1.74, "values_are": "means over the cells", "cells_without_a_result": 0, "barrier_standard_error_eV": 0.19, "barrier_standard_error_is": "from the 0.27 eV by which such a contact's cells usually scatter", "chemical_potentials_against_the_elements_eV": {"Si": -0.36, "C": -0.36, "Sc": -0.88, "Au": -0.88}, "cells": [{"contact_face": "(111)", "contact_strains_percent": [-1.8, -1.8], "area_angstrom2": 57.4, "formula": "C63Au19Sc20Si65", "electron_barrier_eV": 0.95, "hole_barrier_eV": 1.96, "interface_energy_J_per_m2": 1.5, "rough_electron_barrier_at_the_opposite_face_eV": 1.19, "k_mesh": [4, 4, 1], "largest_force_eV_per_angstrom": 0.074, "relaxation_settled": true, "thickest_mixed_layer_angstrom": 0.1, "contact_atoms": 39, "contact_atoms_over_3.6_angstrom_from_the_semiconductors": 24, "structure_from_the_learned_potential": {"lattice_angstrom": [[6.153, 5.329, 0.0], [-7.692, 2.664, 0.0], [-1.902, -2.787, 36.717]], "species": ["Sc", "Sc", "Sc", "Au", "Au", "Au", "Sc", "Sc", "Au", "Sc", "Au", "Si", "Si", "Si", "Si", "Si", "Si", "Si", "Si", "Si", "C", "C", "C", "C", "C", "C", "C", "Si", "Si", "Si", "Si", "Si", "Si", "Si", "C", "C", "C", "C", "C", "C", "C", "Si", "Si", "Si", "Si", "Si", "Si", "Si", "C", "C", "C", "C", "C", "C", "C", "Si", "Si", "Si", "Si", "Si", "Si", "Si", "C", "C", "C", "C", "C", "C", "C", "Si", "Si", "Si", "Si", "Si", "Si", "Si", "C", "C", "C", "C", "C", "C", "C", "Si", "Si", "Si", "Si", "Si", "Si", "Si", "C", "C", "C", "C", "C", "C", "C", "Si", "Si", "Si", "Si", "Si", "Si", "Si", "C", "C", "C", "C", "C", "C", "C", "Si", "Si", "Si", "Si", "Si", "Si", "Si", "C", "C", "C", "C", "C", "C", "C", "Si", "Si", "Si", "Si", "Si", "Si", "Si", "C", "C", "C", "C", "C", "C", "C", "Sc", "Sc", "Sc", "Sc", "Sc", "Au", "Au", "Au", "Au", "Au", "Sc", "Sc", "Sc", "Au", "Au", "Au", "Sc", "Sc", "Sc", "Au", "Au", "Au", "Sc", "Sc", "Sc", "Au", "Au", "Au"], "cartesian_positions_angstrom": [[2.59, 6.456, -15.393], [1.214, 2.441, -15.413], [-1.638, 5.806, -15.223], [-1.443, 3.001, -14.831], [-5.881, 2.552, -14.801], [3.467, 3.85, -14.368], [-3.394, 3.483, -12.856], [-1.096, 0.769, -13.011], [2.249, 5.858, -12.643], [0.004, 3.991, -12.636], [1.597, 1.706, -12.591], [-0.16, 6.842, -12.629], [-2.441, 6.022, -12.541], [-3.107, 1.709, -10.443], [0.062, 1.79, -10.443], [-4.7, 4.453, -10.437], [-1.592, 4.487, -10.405], [1.598, 4.529, -10.412], [4.655, 4.36, -10.382], [-0.01, 7.101, -10.283], [-1.511, 0.865, -9.883], [0.011, 3.588, -9.866], [-3.118, 3.535, -9.875], [3.079, 3.554, -9.775], [-6.171, 3.548, -9.689], [1.541, 6.243, -9.668], [-1.533, 6.203, -9.66], [-1.525, 0.881, -7.914], [0.004, 3.574, -7.913], [-3.096, 3.546, -7.915], [3.08, 3.553, -7.878], [-6.16, 3.558, -7.829], [1.544, 6.225, -7.817], [-1.539, 6.21, -7.81], [-1.539, 2.667, -7.315], [3.097, 5.33, -7.26], [1.529, 2.682, -7.262], [-3.087, 5.31, -7.256], [6.144, 5.333, -7.234], [0.005, 5.322, -7.229], [-4.612, 2.675, -7.232], [-4.609, 2.67, -5.34], [-3.082, 5.321, -5.352], [-1.537, 2.665, -5.374], [0.002, 5.322, -5.338], [-0.004, 0.005, -5.341], [1.536, 2.673, -5.355], [3.088, 5.33, -5.353], [-6.152, 3.558, -4.724], [3.077, 3.554, -4.726], [-3.069, 3.55, -4.724], [-1.541, 6.216, -4.725], [-1.538, 0.896, -4.725], [-0.004, 3.547, -4.725], [1.542, 6.216, -4.724], [-6.153, 3.553, -2.831], [3.077, 3.553, -2.831], [-3.077, 3.553, -2.831], [-1.538, 6.217, -2.831], [-1.538, 0.888, -2.831], [0.0, 3.553, -2.831], [1.538, 6.217, -2.831], [0.0, 1.776, -2.204], [1.538, 4.441, -2.204], [-4.615, 4.441, -2.204], [4.615, 4.441, -2.204], [-3.077, 1.776, -2.204], [-1.538, 4.441, -2.204], [0.0, 7.105, -2.204], [0.0, 1.776, -0.317], [1.538, 4.441, -0.317], [-4.615, 4.441, -0.317], [4.615, 4.441, -0.317], [-3.077, 1.776, -0.317], [-1.538, 4.441, -0.317], [0.0, 7.105, -0.317], [-4.615, 2.664, 0.307], [-3.077, 5.329, 0.307], [-1.538, 2.664, 0.307], [0.0, 5.329, 0.307], [0.0, 0.0, 0.307], [1.538, 2.664, 0.307], [3.077, 5.329, 0.307], [-4.615, 2.664, 2.2], [-3.077, 5.329, 2.2], [-1.538, 2.664, 2.2], [0.0, 5.329, 2.2], [0.0, 0.0, 2.2], [1.538, 2.664, 2.2], [3.077, 5.329, 2.2], [0.0, 1.776, 2.831], [1.538, 4.441, 2.831], [-4.615, 4.441, 2.831], [4.615, 4.441, 2.831], [-3.077, 1.776, 2.831], [-1.538, 4.441, 2.831], [0.0, 7.105, 2.831], [-0.001, 1.772, 4.716], [1.54, 4.44, 4.718], [-4.618, 4.44, 4.716], [4.615, 4.437, 4.719], [-3.076, 1.773, 4.715], [-1.538, 4.44, 4.714], [0.001, 7.104, 4.717], [-6.155, 3.55, 5.352], [3.077, 3.55, 5.355], [-3.08, 3.552, 5.34], [-1.536, 6.215, 5.352], [-1.538, 0.884, 5.35], [0.0, 3.55, 5.343], [1.54, 6.218, 5.352], [-3.079, 3.556, 7.214], [-0.006, 3.548, 7.22], [-6.159, 3.55, 7.232], [-1.528, 6.208, 7.234], [-1.545, 0.885, 7.232], [1.547, 6.215, 7.234], [3.077, 3.549, 7.239], [-1.553, 2.666, 7.838], [0.016, 5.32, 7.852], [1.526, 2.656, 7.851], [-3.066, 5.32, 7.856], [-4.614, 2.674, 7.862], [-0.002, -0.004, 7.869], [3.078, 5.327, 7.868], [-1.58, 2.678, 9.728], [0.05, 5.275, 9.743], [1.526, 2.694, 9.735], [-3.034, 5.348, 9.749], [-4.591, 2.679, 9.75], [6.107, 5.307, 9.755], [3.078, 5.287, 9.768], [3.089, 3.519, 10.35], [-1.474, 6.175, 10.386], [-0.047, 3.521, 10.396], [1.56, 6.235, 10.414], [-1.566, 0.91, 10.407], [-6.161, 3.562, 10.444], [-3.072, 3.571, 10.475], [-0.012, 7.085, 11.927], [-0.002, 1.805, 11.986], [-4.573, 4.594, 11.999], [-1.47, 4.452, 12.302], [-3.109, 1.485, 12.193], [4.909, 4.515, 12.62], [1.476, 4.248, 12.764], [-1.483, 2.334, 14.336], [0.543, 6.325, 14.479], [3.559, 3.14, 14.537], [5.755, 5.013, 15.078], [-4.015, 3.13, 15.15], [0.892, 3.632, 15.248], [2.99, 5.67, 16.081], [-1.658, 4.868, 16.021], [1.359, 1.226, 16.748], [3.493, 3.023, 17.306], [-1.362, 2.214, 17.172], [0.4, 6.486, 17.282], [-3.801, 3.053, 18.5], [5.464, 4.877, 18.126], [0.813, 3.763, 18.321], [2.817, 5.593, 19.146], [-1.685, 4.915, 19.179], [1.396, 1.154, 19.459], [3.4, 3.001, 20.43], [-1.304, 2.088, 19.932], [0.431, 6.574, 20.523]]}, "structure_relaxed_in_r2scan": {"lattice_angstrom": [[6.153, 5.329, 0.0], [-7.692, 2.664, 0.0], [-1.988, -2.818, 36.882]], "species": ["Sc", "Sc", "Sc", "Au", "Au", "Au", "Sc", "Sc", "Au", "Sc", "Au", "Si", "Si", "Si", "Si", "Si", "Si", "Si", "Si", "Si", "C", "C", "C", "C", "C", "C", "C", "Si", "Si", "Si", "Si", "Si", "Si", "Si", "C", "C", "C", "C", "C", "C", "C", "Si", "Si", "Si", "Si", "Si", "Si", "Si", "C", "C", "C", "C", "C", "C", "C", "Si", "Si", "Si", "Si", "Si", "Si", "Si", "C", "C", "C", "C", "C", "C", "C", "Si", "Si", "Si", "Si", "Si", "Si", "Si", "C", "C", "C", "C", "C", "C", "C", "Si", "Si", "Si", "Si", "Si", "Si", "Si", "C", "C", "C", "C", "C", "C", "C", "Si", "Si", "Si", "Si", "Si", "Si", "Si", "C", "C", "C", "C", "C", "C", "C", "Si", "Si", "Si", "Si", "Si", "Si", "Si", "C", "C", "C", "C", "C", "C", "C", "Si", "Si", "Si", "Si", "Si", "Si", "Si", "C", "C", "C", "C", "C", "C", "C", "Sc", "Sc", "Sc", "Sc", "Sc", "Au", "Au", "Au", "Au", "Au", "Sc", "Sc", "Sc", "Au", "Au", "Au", "Sc", "Sc", "Sc", "Au", "Au", "Au", "Sc", "Sc", "Sc", "Au", "Au", "Au"], "cartesian_positions_angstrom": [[2.617, 6.472, -15.405], [1.186, 2.446, -15.44], [-1.66, 5.902, -15.221], [-1.467, 3.075, -14.871], [-5.756, 2.599, -14.752], [3.366, 3.876, -14.384], [-3.339, 3.497, -12.818], [-1.025, 0.842, -13.162], [2.315, 5.892, -12.601], [-0.024, 4.041, -12.652], [1.639, 1.794, -12.621], [-0.222, 6.884, -12.662], [-2.528, 6.126, -12.602], [-3.093, 1.714, -10.435], [0.042, 1.784, -10.467], [-4.698, 4.446, -10.437], [-1.588, 4.43, -10.417], [1.604, 4.516, -10.416], [4.647, 4.363, -10.394], [-0.013, 7.092, -10.302], [-1.519, 0.858, -9.837], [0.018, 3.574, -9.84], [-3.12, 3.525, -9.829], [3.081, 3.549, -9.763], [-6.179, 3.537, -9.694], [1.534, 6.238, -9.67], [-1.534, 6.182, -9.686], [-1.526, 0.874, -7.906], [0.009, 3.565, -7.913], [-3.096, 3.541, -7.903], [3.077, 3.55, -7.878], [-6.162, 3.549, -7.839], [1.539, 6.222, -7.823], [-1.539, 6.202, -7.832], [-1.537, 2.661, -7.296], [3.088, 5.327, -7.244], [1.532, 2.671, -7.25], [-3.085, 5.311, -7.245], [6.146, 5.322, -7.227], [0.002, 5.317, -7.225], [-4.616, 2.67, -7.22], [-4.613, 2.667, -5.341], [-3.081, 5.319, -5.353], [-1.538, 2.662, -5.373], [0.0, 5.32, -5.343], [-0.005, -0.002, -5.344], [1.535, 2.669, -5.355], [3.084, 5.327, -5.352], [-6.155, 3.554, -4.716], [3.077, 3.55, -4.718], [-3.071, 3.548, -4.717], [-1.541, 6.213, -4.716], [-1.539, 0.892, -4.718], [-0.004, 3.547, -4.718], [1.54, 6.214, -4.716], [-6.153, 3.553, -2.831], [3.077, 3.553, -2.831], [-3.077, 3.553, -2.831], [-1.538, 6.217, -2.831], [-1.538, 0.888, -2.831], [0.0, 3.553, -2.831], [1.538, 6.217, -2.831], [0.0, 1.776, -2.204], [1.538, 4.441, -2.204], [-4.615, 4.441, -2.204], [4.615, 4.441, -2.204], [-3.077, 1.776, -2.204], [-1.538, 4.441, -2.204], [0.0, 7.105, -2.204], [0.0, 1.776, -0.317], [1.538, 4.441, -0.317], [-4.615, 4.441, -0.317], [4.615, 4.441, -0.317], [-3.077, 1.776, -0.317], [-1.538, 4.441, -0.317], [0.0, 7.105, -0.317], [-4.615, 2.664, 0.307], [-3.077, 5.329, 0.307], [-1.538, 2.664, 0.307], [0.0, 5.329, 0.307], [0.0, 0.0, 0.307], [1.538, 2.664, 0.307], [3.077, 5.329, 0.307], [-4.615, 2.664, 2.2], [-3.077, 5.329, 2.2], [-1.538, 2.664, 2.2], [0.0, 5.329, 2.2], [0.0, 0.0, 2.2], [1.538, 2.664, 2.2], [3.077, 5.329, 2.2], [0.0, 1.776, 2.831], [1.538, 4.441, 2.831], [-4.615, 4.441, 2.831], [4.615, 4.441, 2.831], [-3.077, 1.776, 2.831], [-1.538, 4.441, 2.831], [0.0, 7.105, 2.831], [0.012, 1.781, 4.717], [1.548, 4.449, 4.719], [-4.607, 4.448, 4.717], [4.627, 4.446, 4.719], [-3.064, 1.783, 4.717], [-1.527, 4.448, 4.718], [0.013, 7.113, 4.717], [-6.142, 3.558, 5.351], [3.086, 3.559, 5.344], [-3.067, 3.562, 5.34], [-1.52, 6.227, 5.347], [-1.522, 0.894, 5.344], [0.012, 3.558, 5.344], [1.553, 6.229, 5.346], [-3.056, 3.574, 7.224], [0.016, 3.557, 7.231], [-6.131, 3.565, 7.243], [-1.503, 6.23, 7.235], [-1.518, 0.902, 7.231], [1.569, 6.233, 7.234], [3.098, 3.566, 7.233], [-1.534, 2.678, 7.843], [0.042, 5.333, 7.848], [1.555, 2.669, 7.86], [-3.042, 5.353, 7.836], [-4.59, 2.689, 7.87], [0.028, 0.016, 7.877], [3.105, 5.344, 7.842], [-1.564, 2.674, 9.744], [0.079, 5.28, 9.742], [1.542, 2.71, 9.756], [-3.006, 5.397, 9.727], [-4.517, 2.701, 9.768], [6.156, 5.317, 9.777], [3.121, 5.335, 9.73], [3.11, 3.585, 10.352], [-1.428, 6.201, 10.39], [-0.026, 3.515, 10.381], [1.624, 6.239, 10.407], [-1.532, 0.912, 10.42], [-6.104, 3.574, 10.493], [-3.042, 3.655, 10.43], [0.185, 7.012, 11.896], [-0.063, 1.625, 12.077], [-4.548, 4.767, 11.979], [-1.513, 4.299, 12.192], [-2.987, 0.502, 12.474], [5.392, 4.215, 12.955], [1.126, 3.998, 12.98], [-1.719, 2.35, 14.242], [0.196, 6.242, 14.541], [3.402, 3.185, 14.604], [5.53, 5.072, 15.412], [-4.26, 3.079, 15.119], [0.745, 3.612, 15.523], [2.786, 5.767, 15.976], [-1.848, 4.803, 16.21], [1.268, 1.211, 16.91], [3.374, 3.018, 17.404], [-1.57, 2.211, 17.269], [0.294, 6.485, 17.381], [-3.952, 3.073, 18.755], [5.4, 4.828, 18.41], [0.71, 3.71, 18.519], [2.711, 5.616, 19.246], [-1.769, 4.857, 19.323], [1.26, 1.191, 19.636], [3.338, 3.078, 20.376], [-1.452, 2.073, 20.074], [0.309, 6.554, 20.497]]}}, {"contact_face": "(111)", "contact_strains_percent": [-3.6, -3.6], "area_angstrom2": 73.8, "formula": "C81Au23Sc26Si82", "electron_barrier_eV": 1.18, "hole_barrier_eV": 1.73, "interface_energy_J_per_m2": 1.44, "rough_electron_barrier_at_the_opposite_face_eV": 1.11, "k_mesh": [4, 4, 1], "largest_force_eV_per_angstrom": 0.101, "relaxation_settled": true, "thickest_mixed_layer_angstrom": 0.0, "contact_atoms": 49, "contact_atoms_over_3.6_angstrom_from_the_semiconductors": 31, "structure_from_the_learned_potential": {"lattice_angstrom": [[9.23, 0.0, 0.0], [4.615, 7.993, 0.0], [-1.535, 2.809, 36.424]], "species": ["Sc", "Sc", "Sc", "Sc", "Au", "Au", "Au", "Au", "Au", "Sc", "Sc", "Sc", "Sc", "Au", "Au", "Si", "Si", "Si", "Si", "Si", "Si", "Si", "Si", "Si", "Si", "C", "C", "C", "C", "C", "C", "C", "C", "C", "Si", "Si", "Si", "Si", "Si", "Si", "Si", "Si", "Si", "C", "C", "C", "C", "C", "C", "C", "C", "C", "Si", "Si", "Si", "Si", "Si", "Si", "Si", "Si", "Si", "C", "C", "C", "C", "C", "C", "C", "C", "C", "Si", "Si", "Si", "Si", "Si", "Si", "Si", "Si", "Si", "C", "C", "C", "C", "C", "C", "C", "C", "C", "Si", "Si", "Si", "Si", "Si", "Si", "Si", "Si", "Si", "C", "C", "C", "C", "C", "C", "C", "C", "C", "Si", "Si", "Si", "Si", "Si", "Si", "Si", "Si", "Si", "C", "C", "C", "C", "C", "C", "C", "C", "C", "Si", "Si", "Si", "Si", "Si", "Si", "Si", "Si", "Si", "C", "C", "C", "C", "C", "C", "C", "C", "C", "Si", "Si", "Si", "Si", "Si", "Si", "Si", "Si", "Si", "C", "C", "C", "C", "C", "C", "C", "C", "C", "Si", "Si", "Si", "Si", "Si", "Si", "Si", "Si", "Si", "C", "C", "C", "C", "C", "C", "C", "C", "C", "Sc", "Sc", "Sc", "Sc", "Sc", "Sc", "Au", "Au", "Au", "Au", "Sc", "Sc", "Sc", "Sc", "Au", "Au", "Au", "Au", "Sc", "Sc", "Sc", "Sc", "Au", "Au", "Au", "Au", "Sc", "Sc", "Sc", "Sc", "Au", "Au", "Au", "Au"], "cartesian_positions_angstrom": [[4.567, 2.259, -15.422], [9.278, 2.464, -15.353], [11.553, 6.601, -15.329], [6.899, 6.572, -15.424], [4.591, 5.013, -14.692], [2.271, 1.109, -14.34], [6.945, 1.18, -14.391], [9.224, 5.325, -14.605], [9.212, 1.812, -12.728], [2.836, 3.608, -12.75], [6.379, 3.614, -12.755], [4.615, 0.833, -12.6], [4.614, 7.004, -12.796], [11.046, 6.581, -12.582], [7.391, 6.573, -12.615], [9.226, 4.282, -12.397], [4.614, 4.474, -10.544], [6.169, 1.79, -10.479], [3.06, 1.787, -10.475], [9.231, 7.078, -10.377], [9.23, 1.732, -10.337], [12.218, 7.109, -10.372], [6.243, 7.108, -10.384], [10.669, 4.444, -10.317], [7.79, 4.446, -10.318], [6.17, 3.588, -9.872], [3.06, 3.587, -9.872], [4.615, 6.254, -9.883], [4.616, 0.902, -9.83], [7.656, 0.882, -9.75], [1.572, 0.881, -9.752], [10.735, 6.195, -9.677], [7.725, 6.198, -9.681], [9.23, 3.487, -9.627], [6.157, 3.566, -7.919], [3.073, 3.566, -7.919], [4.615, 0.891, -7.909], [4.616, 6.233, -7.916], [7.676, 0.888, -7.862], [1.554, 0.887, -7.863], [10.756, 6.213, -7.814], [7.705, 6.214, -7.815], [9.23, 3.535, -7.784], [4.616, 2.676, -7.314], [3.09, 5.332, -7.274], [6.142, 5.332, -7.274], [9.23, 0.005, -7.267], [6.141, 0.006, -7.246], [3.09, 0.006, -7.247], [7.668, 2.662, -7.242], [1.563, 2.661, -7.242], [9.23, 5.318, -7.199], [0.001, 0.0, -5.356], [1.552, 2.664, -5.344], [3.086, 5.329, -5.358], [3.083, 0.005, -5.347], [4.616, 2.669, -5.376], [6.146, 5.329, -5.358], [6.149, 0.005, -5.347], [7.681, 2.664, -5.344], [9.231, 5.326, -5.321], [7.692, 0.887, -4.724], [9.231, 3.544, -4.719], [10.775, 6.218, -4.722], [1.54, 0.888, -4.724], [3.085, 3.555, -4.728], [4.616, 6.22, -4.727], [4.616, 0.897, -4.726], [6.147, 3.555, -4.728], [7.687, 6.218, -4.722], [7.692, 0.888, -2.831], [9.23, 3.553, -2.831], [10.768, 6.217, -2.831], [1.538, 0.888, -2.831], [3.077, 3.553, -2.831], [4.615, 6.217, -2.831], [4.615, 0.888, -2.831], [6.153, 3.553, -2.831], [7.692, 6.217, -2.831], [6.153, 1.776, -2.204], [7.692, 4.441, -2.204], [9.23, 7.105, -2.204], [9.23, 1.776, -2.204], [10.768, 4.441, -2.204], [12.307, 7.105, -2.204], [3.077, 1.776, -2.204], [4.615, 4.441, -2.204], [6.153, 7.105, -2.204], [6.153, 1.776, -0.317], [7.692, 4.441, -0.317], [9.23, 7.105, -0.317], [9.23, 1.776, -0.317], [10.768, 4.441, -0.317], [12.307, 7.105, -0.317], [3.077, 1.776, -0.317], [4.615, 4.441, -0.317], [6.153, 7.105, -0.317], [0.0, 0.0, 0.307], [1.538, 2.664, 0.307], [3.077, 5.329, 0.307], [3.077, 0.0, 0.307], [4.615, 2.664, 0.307], [6.153, 5.329, 0.307], [6.153, 0.0, 0.307], [7.692, 2.664, 0.307], [9.23, 5.329, 0.307], [0.0, 0.0, 2.2], [1.538, 2.664, 2.2], [3.077, 5.329, 2.2], [3.077, 0.0, 2.2], [4.615, 2.664, 2.2], [6.153, 5.329, 2.2], [6.153, 0.0, 2.2], [7.692, 2.664, 2.2], [9.23, 5.329, 2.2], [6.153, 1.776, 2.831], [7.692, 4.441, 2.831], [9.23, 7.105, 2.831], [9.23, 1.776, 2.831], [10.768, 4.441, 2.831], [12.307, 7.105, 2.831], [3.077, 1.776, 2.831], [4.615, 4.441, 2.831], [6.153, 7.105, 2.831], [6.156, 1.775, 4.72], [7.691, 4.435, 4.719], [9.23, 7.106, 4.714], [9.226, 1.776, 4.719], [10.767, 4.438, 4.722], [12.304, 7.106, 4.716], [3.079, 1.772, 4.715], [4.617, 4.435, 4.716], [6.155, 7.104, 4.71], [7.69, 0.888, 5.362], [9.228, 3.549, 5.363], [10.764, 6.219, 5.346], [1.535, 0.889, 5.339], [3.078, 3.544, 5.346], [4.617, 6.216, 5.331], [4.62, 0.888, 5.349], [6.155, 3.548, 5.362], [7.693, 6.211, 5.339], [4.614, 6.215, 7.201], [7.69, 6.208, 7.213], [1.53, 0.888, 7.214], [10.766, 6.226, 7.226], [3.085, 3.542, 7.227], [4.628, 0.892, 7.234], [9.227, 3.547, 7.251], [6.149, 3.546, 7.253], [7.686, 0.881, 7.253], [12.305, 5.325, 7.792], [3.073, -0.003, 7.799], [6.148, 5.333, 7.842], [4.618, 7.982, 7.848], [9.231, 5.326, 7.865], [10.769, 2.661, 7.866], [4.616, 2.661, 7.891], [6.154, -0.002, 7.895], [7.692, 2.659, 7.902], [3.083, 0.006, 9.653], [12.307, 5.327, 9.663], [6.119, 5.389, 9.727], [4.646, 7.927, 9.738], [9.256, 5.396, 9.753], [1.613, 2.646, 9.757], [7.646, 2.631, 9.805], [4.604, 2.615, 9.82], [6.109, 0.008, 9.826], [7.685, 6.26, 10.386], [1.567, 0.854, 10.395], [4.563, 6.182, 10.397], [3.09, 3.597, 10.399], [10.814, 6.202, 10.405], [4.558, 0.852, 10.426], [6.147, 3.603, 10.447], [7.731, 0.846, 10.464], [9.235, 3.55, 10.487], [7.661, 4.6, 11.881], [9.345, 1.669, 11.9], [4.604, 4.391, 12.012], [10.797, 4.457, 12.015], [12.236, 7.107, 12.067], [7.699, 7.958, 12.263], [5.458, 6.617, 13.761], [2.82, 2.541, 13.69], [9.877, 6.54, 13.79], [7.725, 2.677, 13.938], [5.336, 1.502, 14.384], [3.061, 5.114, 14.793], [7.699, 5.215, 14.888], [9.966, 1.369, 14.964], [12.233, 7.917, 14.959], [7.746, 7.979, 15.237], [10.014, 3.955, 16.178], [5.389, 3.93, 16.032], [10.066, 6.936, 16.682], [7.555, 2.307, 16.899], [5.346, 6.766, 16.694], [3.203, 2.332, 16.856], [12.325, 5.216, 17.633], [9.968, 1.334, 18.054], [7.677, 5.21, 17.656], [5.411, 1.219, 18.336], [7.609, 7.705, 18.954], [5.399, 4.152, 18.953], [12.401, 7.699, 18.969], [9.983, 4.137, 18.933], [10.0, 6.683, 20.308], [7.695, 2.618, 19.777], [5.379, 6.59, 20.536], [3.064, 2.516, 19.635]]}, "structure_relaxed_in_r2scan": {"lattice_angstrom": [[9.23, 0.0, 0.0], [4.615, 7.993, 0.0], [-1.409, 2.739, 36.426]], "species": ["Sc", "Sc", "Sc", "Sc", "Au", "Au", "Au", "Au", "Au", "Sc", "Sc", "Sc", "Sc", "Au", "Au", "Si", "Si", "Si", "Si", "Si", "Si", "Si", "Si", "Si", "Si", "C", "C", "C", "C", "C", "C", "C", "C", "C", "Si", "Si", "Si", "Si", "Si", "Si", "Si", "Si", "Si", "C", "C", "C", "C", "C", "C", "C", "C", "C", "Si", "Si", "Si", "Si", "Si", "Si", "Si", "Si", "Si", "C", "C", "C", "C", "C", "C", "C", "C", "C", "Si", "Si", "Si", "Si", "Si", "Si", "Si", "Si", "Si", "C", "C", "C", "C", "C", "C", "C", "C", "C", "Si", "Si", "Si", "Si", "Si", "Si", "Si", "Si", "Si", "C", "C", "C", "C", "C", "C", "C", "C", "C", "Si", "Si", "Si", "Si", "Si", "Si", "Si", "Si", "Si", "C", "C", "C", "C", "C", "C", "C", "C", "C", "Si", "Si", "Si", "Si", "Si", "Si", "Si", "Si", "Si", "C", "C", "C", "C", "C", "C", "C", "C", "C", "Si", "Si", "Si", "Si", "Si", "Si", "Si", "Si", "Si", "C", "C", "C", "C", "C", "C", "C", "C", "C", "Si", "Si", "Si", "Si", "Si", "Si", "Si", "Si", "Si", "C", "C", "C", "C", "C", "C", "C", "C", "C", "Sc", "Sc", "Sc", "Sc", "Sc", "Sc", "Au", "Au", "Au", "Au", "Sc", "Sc", "Sc", "Sc", "Au", "Au", "Au", "Au", "Sc", "Sc", "Sc", "Sc", "Au", "Au", "Au", "Au", "Sc", "Sc", "Sc", "Sc", "Au", "Au", "Au", "Au"], "cartesian_positions_angstrom": [[4.648, 2.468, -15.388], [9.18, 2.513, -15.538], [11.148, 6.672, -15.341], [6.965, 6.702, -15.517], [4.546, 5.355, -14.56], [2.354, 1.318, -14.604], [6.971, 1.241, -14.369], [8.933, 5.036, -14.522], [9.139, 2.742, -12.686], [2.889, 3.699, -12.706], [6.267, 3.58, -12.661], [4.643, 0.63, -12.587], [4.919, 8.067, -13.25], [11.935, 6.735, -12.714], [7.031, 6.411, -12.663], [9.735, 5.626, -12.361], [4.605, 4.432, -10.496], [6.161, 1.749, -10.477], [3.053, 1.754, -10.523], [9.246, 6.968, -10.288], [9.22, 1.793, -10.413], [12.318, 7.084, -10.374], [6.19, 7.045, -10.404], [10.672, 4.492, -10.311], [7.722, 4.443, -10.382], [6.14, 3.531, -9.823], [3.034, 3.549, -9.873], [4.635, 6.185, -9.771], [4.601, 0.83, -9.87], [7.692, 0.884, -9.775], [1.53, 0.86, -9.824], [10.804, 6.216, -9.618], [7.694, 6.178, -9.656], [9.212, 3.54, -9.671], [6.152, 3.539, -7.91], [3.056, 3.544, -7.923], [4.607, 0.856, -7.923], [4.622, 6.193, -7.882], [7.687, 0.881, -7.884], [1.533, 0.869, -7.908], [10.777, 6.207, -7.787], [7.69, 6.191, -7.808], [9.218, 3.542, -7.818], [4.6, 2.644, -7.315], [3.09, 5.302, -7.235], [6.145, 5.3, -7.233], [9.227, -0.016, -7.26], [6.146, 0.004, -7.238], [3.071, -0.008, -7.254], [7.674, 2.65, -7.239], [1.539, 2.644, -7.258], [9.232, 5.314, -7.19], [-0.001, -0.008, -5.361], [1.541, 2.651, -5.358], [3.083, 5.313, -5.347], [3.073, -0.002, -5.356], [4.608, 2.654, -5.381], [6.146, 5.314, -5.346], [6.149, 0.003, -5.348], [7.682, 2.654, -5.349], [9.228, 5.319, -5.322], [7.692, 0.88, -4.718], [9.228, 3.538, -4.715], [10.773, 6.214, -4.716], [1.535, 0.88, -4.721], [3.077, 3.54, -4.724], [4.614, 6.212, -4.717], [4.61, 0.886, -4.724], [6.143, 3.54, -4.722], [7.685, 6.213, -4.715], [7.692, 0.888, -2.831], [9.23, 3.553, -2.831], [10.768, 6.217, -2.831], [1.538, 0.888, -2.831], [3.077, 3.553, -2.831], [4.615, 6.217, -2.831], [4.615, 0.888, -2.831], [6.153, 3.553, -2.831], [7.692, 6.217, -2.831], [6.153, 1.776, -2.204], [7.692, 4.441, -2.204], [9.23, 7.105, -2.204], [9.23, 1.776, -2.204], [10.768, 4.441, -2.204], [12.307, 7.105, -2.204], [3.077, 1.776, -2.204], [4.615, 4.441, -2.204], [6.153, 7.105, -2.204], [6.153, 1.776, -0.317], [7.692, 4.441, -0.317], [9.23, 7.105, -0.317], [9.23, 1.776, -0.317], [10.768, 4.441, -0.317], [12.307, 7.105, -0.317], [3.077, 1.776, -0.317], [4.615, 4.441, -0.317], [6.153, 7.105, -0.317], [0.0, 0.0, 0.307], [1.538, 2.664, 0.307], [3.077, 5.329, 0.307], [3.077, 0.0, 0.307], [4.615, 2.664, 0.307], [6.153, 5.329, 0.307], [6.153, 0.0, 0.307], [7.692, 2.664, 0.307], [9.23, 5.329, 0.307], [0.0, 0.0, 2.2], [1.538, 2.664, 2.2], [3.077, 5.329, 2.2], [3.077, 0.0, 2.2], [4.615, 2.664, 2.2], [6.153, 5.329, 2.2], [6.153, 0.0, 2.2], [7.692, 2.664, 2.2], [9.23, 5.329, 2.2], [6.153, 1.776, 2.831], [7.692, 4.441, 2.831], [9.23, 7.105, 2.831], [9.23, 1.776, 2.831], [10.768, 4.441, 2.831], [12.307, 7.105, 2.831], [3.077, 1.776, 2.831], [4.615, 4.441, 2.831], [6.153, 7.105, 2.831], [6.153, 1.775, 4.722], [7.69, 4.437, 4.722], [9.229, 7.107, 4.718], [9.225, 1.775, 4.722], [10.766, 4.439, 4.725], [12.303, 7.107, 4.718], [3.078, 1.773, 4.718], [4.615, 4.436, 4.719], [6.153, 7.105, 4.714], [7.687, 0.888, 5.359], [9.225, 3.549, 5.36], [10.762, 6.22, 5.345], [1.534, 0.889, 5.339], [3.076, 3.545, 5.345], [4.614, 6.216, 5.33], [4.618, 0.888, 5.351], [6.152, 3.548, 5.358], [7.692, 6.213, 5.339], [4.609, 6.214, 7.207], [7.688, 6.214, 7.222], [1.533, 0.886, 7.223], [10.766, 6.225, 7.234], [3.082, 3.545, 7.234], [4.622, 0.89, 7.246], [9.226, 3.548, 7.255], [6.141, 3.546, 7.255], [7.682, 0.878, 7.256], [12.302, 5.325, 7.805], [3.07, -0.003, 7.817], [6.146, 5.333, 7.837], [4.615, 7.983, 7.844], [9.229, 5.326, 7.864], [10.766, 2.661, 7.866], [4.611, 2.662, 7.893], [6.152, -0.004, 7.898], [7.686, 2.659, 7.895], [3.085, 0.01, 9.689], [12.299, 5.323, 9.684], [6.11, 5.386, 9.721], [4.64, 7.928, 9.733], [9.257, 5.399, 9.751], [1.607, 2.648, 9.757], [7.634, 2.626, 9.791], [4.587, 2.609, 9.828], [6.099, -0.001, 9.839], [7.679, 6.248, 10.384], [1.552, 0.86, 10.402], [4.559, 6.182, 10.384], [3.074, 3.595, 10.404], [10.808, 6.189, 10.411], [4.562, 0.854, 10.435], [6.138, 3.604, 10.44], [7.73, 0.846, 10.457], [9.231, 3.549, 10.47], [7.643, 4.564, 11.835], [9.299, 1.681, 11.869], [4.576, 4.374, 12.044], [10.769, 4.451, 12.131], [12.241, 7.072, 12.094], [7.691, 7.914, 12.351], [5.482, 6.642, 13.811], [2.922, 2.589, 13.795], [9.923, 6.598, 13.807], [7.826, 2.742, 13.972], [5.427, 1.518, 14.4], [3.109, 5.209, 14.79], [7.733, 5.285, 14.804], [10.017, 1.364, 14.983], [12.278, 7.975, 14.986], [7.804, 8.0, 15.335], [10.033, 4.003, 16.105], [5.457, 3.992, 15.979], [10.145, 6.982, 16.676], [7.627, 2.379, 16.928], [5.336, 6.826, 16.775], [3.25, 2.421, 16.8], [12.342, 5.253, 17.63], [10.046, 1.45, 18.026], [7.752, 5.379, 17.538], [5.445, 1.288, 18.341], [7.688, 7.799, 18.908], [5.5, 4.2, 18.872], [12.385, 7.807, 19.042], [9.985, 4.227, 18.863], [10.132, 6.706, 20.466], [7.664, 2.564, 20.009], [5.397, 6.66, 20.398], [3.099, 2.756, 19.52]]}}], "notes_on_the_results": {"notes": ["the search could add or remove atoms at the chemical potentials given, as if from a reservoir, and the interface energy includes what that gained; had the two crystals been their only source, with pure elements left over, the same cells would give 1.74 J/m², or less if those elements reacted in turn"]}, "run_times": ["structure search with the learned potential PET-MAD, 2 runs (167 to 212 atoms): 761 to 934 s each on 16 vCPUs (AMD EPYC).", "r²SCAN relaxation in our DFT code, 2 runs (167 to 212 atoms): 301 to 527 s each on 16 vCPUs (AMD EPYC).", "r²SCAN single point in our DFT code (167 atoms): 566 s on 16 vCPUs (AMD EPYC).", "r²SCAN single point in our DFT code (212 atoms): 306 s on 16 vCPUs (AMD EPYC)."]}